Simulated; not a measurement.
{"formula": "Rb3Nd2AcSe6", "space_group": "C2/m", "property": "effective masses", "method": {"name": "r²SCAN+rVV10 without spin–orbit coupling or phonons, as the bare bands' conductivity masses, averaged over each edge's carriers at 300 K", "program": "Our DFT code and BoltzTraP2 26.3.1", "known_error": "We have no test with 4f electrons in the core, and in our tests against HSE06 with spin–orbit coupling, r²SCAN's mean masses were 8% off for the electrons of 12 semiconductors and 13% off for the holes of nine, which were mostly too light."}, "notes": ["A carrier's mass is the harmonic mean over directions.", "The distance to the next band is the least at one k-point, among the states within 0.1 eV of the edge.", "Spin–orbit coupling on its heavy atoms can change the masses markedly.", "Real 4f levels, which are left out, can lie within the gap, and then take the place of a band edge.", "Coordinates of k are in the reciprocal axes of the conventional cell.", "The remaining notes are on the crystal's structure and ground state.", "Nd is calculated as trivalent, with its 4f electrons held in the core, so their moment and levels are left out. Its PAW file is pslibrary's, regenerated with an added f projector that was set by agreement with VASP.", "The gap in r²SCAN+rVV10 is usually too narrow, but the 4f levels that are left out, above all Pr's and Tb's, can really lie inside a wide gap, and make the real one narrower still.", "With spin–orbit coupling a gap in r²SCAN+rVV10 is usually too narrow, so it needn't be nearer the real one than the gap without.", "The ground state's values with spin–orbit coupling are our DFT code's without it, plus the changes that VASP finds in r²SCAN, since our DFT code can't add it with our PAW files that hold 4f electrons in the core."], "caution": "The crystal's structure or ground state is in some doubt; see the notes after the results.", "structure": {"cell": {"a": 7.653, "b": 13.256, "c": 8.313, "beta": 107.89}, "sites": [["Rb", "2a", 0, 0, 0], ["Rb", "4g", 0, 0.3351, 0], ["Nd", "4h", 0, 0.1669, 0.5], ["Ac", "2d", 0, 0.5, 0.5], ["Se", "4i", 0.2239, 0, 0.7056], ["Se", "8j", 0.2411, 0.3277, 0.7061]], "relaxed_in": "r²SCAN+rVV10", "starting_structure": "a calculated one from the Alexandria database"}, "values": {"electron_mass_mₑ": 0.56, "electron_masses_by_direction_mₑ": {"along b": 0.49, "at 8° from a": 0.52, "at 8° from the normal to the ab plane": 0.7}, "electron_density_of_states_mass_mₑ": 1.2, "effective_density_of_conduction_states_at_300_K_per_cm3": 3.3e+19, "conduction_bottom_at": "zone-boundary point k = (0, 1, 0)", "distance_to_the_next_conduction_band_eV": 0.4, "hole_mass_mₑ": 0.96, "hole_masses_by_direction_mₑ": {"along a": 0.71, "along b": 0.72, "normal to the ab plane": 3.2}, "hole_density_of_states_mass_mₑ": 1.7, "effective_density_of_valence_states_at_300_K_per_cm3": 5.5e+19, "valence_top_at": "Γ", "distance_to_the_next_valence_band_eV": 0.0}, "ground_state": {"method": "r²SCAN+rVV10", "program": "our DFT code", "energy_above_hull_meV_per_atom": 5, "magnetic_order_without_4f_moments": "none"}, "notes_on_the_results": {"notes": ["Two bands meet at the valence top, to within 5 meV.", "The remaining notes are on the crystal's structure and ground state.", "The ground state's band edges weren't searched for again with spin–orbit coupling, so its gap with that may be too wide."]}, "run_times": {"this_property": ["Our DFT code, r²SCAN+rVV10 single point with band energies, 6 runs (12 atoms, 3×3×3 k-mesh): from 21 s (bands at 255 k-points) to 86 s (bands at 320 k-points) on 16 vCPUs, summing to 4.8 min.", "BoltzTraP2, band interpolation and Boltzmann transport (12 atoms, 9 bands, 728 irreducible k-points): 26 s on 4 vCPUs (AMD EPYC).", "Together these used 79 vCPU-minutes."]}}